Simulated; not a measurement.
{"formula": "Li4BaAs2", "space_group": "R-3m", "property": "refractive index and optical absorption", "method": {"name": "r²SCAN by independent particles, moved to HSE06's gap, without excitons, local fields, phonons or spin–orbit coupling", "program": "dft", "known_error": "In our tests on 54 crystals with direct gaps over 1.2 eV, it missed the refractive index measured below the gap by 3% on average, while Abbe numbers were about a quarter too high, and absorption near the edge was often only half the measured."}, "notes": ["The onsets share the error of HSE06's gap. In our tests on 150 semiconductors to which it gave 1 to 4 eV, HSE06 missed the measured gap by 0.3 eV on average, and was up to about 1 eV too narrow in ionic ones."], "caution": "Some of these results are doubtful; see the notes after them.", "structure": {"cell": {"a": 4.472, "c": 25.068}, "sites": [["Li", "6c", 0, 0, 0.1384], ["Li", "6c", 0, 0, 0.4344], ["Ba", "3a", 0, 0, 0], ["As", "6c", 0, 0, 0.2428]], "relaxed_in": "r²SCAN", "starting_structure": "a calculated one, made by putting other elements into a structure from the Materials Project or the Crystallography Open Database and relaxing it with the learned potential PET-OMat"}, "values": {"refractive_index_at_long_wavelengths": 2.76, "electronic_permittivity": 7.6, "refractive_index_at_589_nm": 3.78, "refractive_index_at_589_nm_by_polarisation": {"across c": 3.55, "along c": 4.2}, "birefringence_at_long_wavelengths": 0.18, "birefringence_at_589_nm": 0.65, "abbe_number": null, "onset_of_direct_absorption_at_1_per_μm_eV": 2.06, "onset_above_band_gap_eV": 0.82, "onset_of_direct_absorption_at_10_per_μm_eV": 2.16, "direct_absorption_at_589_nm_per_μm": 4.2, "efficiency_of_an_ideal_solar_cell_0.5_μm_thick_by_direct_absorption_percent": 12.1}, "ground_state": {"method": "r²SCAN", "program": "dft", "energy_above_hull_meV_per_atom": 0, "magnetic_order": "none"}, "notes_on_the_results": {"notes": ["Every transition is moved up by 0.19 eV, which makes the least direct gap 1.79 eV, as in HSE06. The band gap in HSE06 is 1.24 eV, and without phonons nothing is absorbed between the two.", "The transition across r²SCAN's least direct gap, at Γ, is weak: its Kane energy 2|p|²/m is 0.45 eV, as a mean over polarisations (0.67 across c and 0.00 along c). That is summed over the 2 transitions within about 0.03 eV of the lowest. The first transition at that point whose mean Kane energy is 1 eV or more lies 0.26 eV higher.", "The polarisations' onsets lie close together: their spread, from where one reaches 1 per μm to where all do, is 0.05 eV.", "Up to 9 eV, the mean ε₂, smoothed by 0.1 eV, has peaks of 7.4 at 2.6 eV and 10 at 5.5 eV.", "Light of 589 nm lies above the direct gap, so the index there is the real part of a complex one, which we haven't tested and which can change fast with the wavelength. The mean index rises by 0.1757 from 656 to 486 nm, for an Abbe number of 15.9, which doesn't count, since the crystal absorbs at or near those wavelengths.", "Sunlight (AM1.5G) offers 38.2 mA/cm² above the band gap of 1.24 eV, of which a film 500 nm thick on a mirror, with no reflection at its front, absorbs 14.4 by direct transitions. With only the radiative loss of a perfect absorber with that gap, a film's efficiency would be 12.1%. With so indirect a gap a real film also absorbs with a phonon's help, as silicon does, and could be far more efficient.", "Spin–orbit coupling, which is left out, narrows the band gap by 0.09 eV, and may move the onsets by as much.", "The remaining notes are on the crystal's structure and ground state.", "At its size, the gap in r²SCAN is typically 20 to 40% too narrow, by our tests, and can be under half the real one."]}, "run_times": {"this_property": ["HSE06 single point with band energies (7 atoms, 108 k-points, bands at 3 k-points): 16 s on 16 vCPUs (Intel Xeon).", "r²SCAN single point with independent-particle optics (7 atoms, 196 k-points, 60 bands, k·p interpolation between the k-points): 30 s on 4 vCPUs (Intel Xeon).", "r²SCAN single point with independent-particle optics (7 atoms, 196 k-points, 1 k-point for the optics, 17 empty bands): 8 s on 4 vCPUs (Intel Xeon).", "Together these used 6.8 vCPU-minutes."]}}